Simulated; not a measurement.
{"formula": "CaCo(PO4)2", "space_group": "C2/m", "property": "magnetic ground state among collinear orders", "method": {"name": "r²SCAN+U (U = 2.3 eV on Co)", "program": "dft", "known_error": "On oxides and halides with a U in our tests, it told rightly whether a magnet has a net moment or is an antiferromagnet in 158 of 184, missed measured ordered moments by 0.3 μB on average, and gave an order to 10 of 11 that really have none. Its competing phases and elements may have used one too. Put on one zero, their energies agreed within 0.13 meV per atom in nine of ten, but about one magnetic run in fifty ended in another state."}, "notes": ["The moments are spins alone, and a site's is that within a sphere whose radius is about 0.4 of its atom's shortest bond.", "A label such as O1 counts that element's sites, in the structure's order.", "The polarisation is averaged over about 0.1 eV."], "caution": "Some of these results are doubtful; see the notes after them.", "values": {"magnetic_order": "ferromagnetic", "kind_of_order_is_decided_in_this_method": true, "net_moment_μB_per_formula_unit": 3.0, "magnetisation_T": 0.24, "site_moments_μB": {"Co": 2.87, "O1": 0.1, "O2": -0.16}, "spin_polarisation_at_fermi_level_percent": 97, "whole_band_gap_of_the_insulating_spin_eV": 1.36, "list_of_orders": [{"order": "parallel spins", "energy_meV_per_magnetic_atom": 0}, {"order": "spins opposed in all of the Co–Co pairs at 4.72 Å and all at 6.97 Å", "energy_meV_per_magnetic_atom": 16.3}, {"order": "spins opposed in none of the Co–Co pairs at 4.72 Å and half at 6.97 Å", "energy_meV_per_magnetic_atom": 25}, {"order": "spins opposed in none of the Co–Co pairs at 4.72 Å and all at 6.97 Å", "energy_meV_per_magnetic_atom": 44}]}, "structure": {"cell": {"a": 7.834, "b": 5.276, "c": 6.972, "beta": 93.13}, "sites": [["Ca", "2a", 0, 0, 0], ["Co", "2c", 0, 0, 0.5], ["P", "4i", 0.3648, 0, 0.725], ["O", "4i", 0.2329, 0, 0.5529], ["O", "4i", 0.2876, 0, 0.9216], ["O", "8j", 0.0272, 0.2572, 0.2854]], "relaxed_in": "r²SCAN+U (U = 2.3 eV on Co)", "starting_structure": "a calculated one from the Open Quantum Materials Database"}, "ground_state": {"method": "r²SCAN+U", "program": "dft", "energy_above_hull_meV_per_atom": 98}, "notes_on_the_results": {"notes": ["By their coarse meshes of k-points, the list's energies can be several meV off.", "This is the lowest state found from eight collinear starts. The list's distances and energies, per Co, are from rougher runs with fewer k-points, on the structure relaxed from parallel spins. With the two compared states relaxed and with the full k-points, the best other state, which has no moments, lies 5.9 meV per Co higher. The list leaves out further states, from +62 up.", "The electrons with a U may settle in several states, and this is the lowest that a search found in this cell. A run that starts from free atoms' orbitals, with high parallel spins, ends instead in another metallic state. That lies 31 meV per atom above the lowest state that a search of the orbitals finds, with both on a starting guess that a learned potential had relaxed and DFT hadn't.", "The ground state's Fermi level lies about 0.4 eV below a gap of about 0.9 eV, with 1 hole between them for every 12 atoms. It is a half-metal, with its gap in the minority spin.", "The crystal comes out as a metal with its U, which suits insulators: a U favours moments, and an order of charges or orbitals that would open a gap can be missed."]}}